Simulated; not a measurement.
{"formula": "Au4In3", "space_group": "I4/mmm", "property": "plasma frequency and Fermi velocity", "method": {"name": "r²SCAN", "program": "The DFT code and BoltzTraP2 26.3.1", "known_error": "In our tests on 28 metals, its plasma frequencies missed the measured ones by 13% in the median and were mostly too high, most of all in the magnets Fe and FeSn, at 1.7 and 2.6 times the measured."}, "notes": ["BoltzTraP2 interpolated the bands from 2299 irreducible k-points. The sums over the Fermi surface are at 300 K, without spin–orbit coupling. The plasma frequency is Drude's, unscreened. All electrons are taken to have one mean free path λ, which isn't calculated. Correlations that make electrons heavier are left out."], "values": {"plasma_frequency_eV": 6.04, "rms_fermi_velocity_1e5_m_per_s": 10.2, "resistivity_times_mean_free_path_1e-16_ohm_m2": 14.6, "lowest_plasma_frequency_eV": 5.01, "highest_plasma_frequency_eV": 6.49, "resistivity_times_mean_free_path_along_best_axis_1e-16_ohm_m2": 12.9, "resistivity_times_mean_free_path_along_worst_axis_1e-16_ohm_m2": 20.0}, "structure": {"cell": {"a": 3.812, "c": 19.573}, "sites": [["Au", "4e", 0, 0, 0.1485], ["Au", "4e", 0, 0, 0.431], ["In", "2a", 0, 0, 0], ["In", "4e", 0, 0, 0.2942]], "relaxed_in": "r²SCAN", "starting_structure": "a calculated one from the Alexandria database"}, "ground_state": {"method": "r²SCAN", "program": "dft", "energy_above_hull_meV_per_atom": 65, "magnetic_order": "none"}, "notes_on_the_results": {"notes": ["The plasma frequency is 6.49 eV in the ab plane and 5.01 along c, with a root mean square of 6.04. On their own k-mesh, these sums have 0.27 states per eV and atom at the Fermi level.", "The resistivity times λ is 12.9 × 10⁻¹⁶ Ω m² in the ab plane and 20.0 along c, with a harmonic mean of 14.6."]}, "run_times": {"this_property": ["r²SCAN single point with band energies, 2 runs (7 atoms, 324 k-points): 11 s (bands at 65 k-points) and 16 s (bands at 157 k-points) on 4 vCPUs (AMD EPYC).", "r²SCAN single point with band energies, 8 runs (7 atoms, 324 k-points): from 12 s (bands at 335 k-points) to 26 s (bands at 320 k-points) on 16 vCPUs, summing to 2.3 min.", "BoltzTraP2, band interpolation and Boltzmann transport, 5 runs (7 atoms, 6 bands): from 12 s (65 irreducible k-points) to 52 s (2,299 irreducible k-points) on 4 vCPUs (AMD EPYC), summing to 1.8 min.", "Together these used 45 vCPU-minutes."]}}